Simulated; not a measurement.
{"material": "amorphous SiO₂/largely crystalline HfO₂ with an oxide layer of 75% Sr and 25% Sn", "family": "dipole layers between amorphous silica and largely crystalline hafnia", "design": {"dopant": "Sr", "codopant": "Sn", "share": 25}, "added_cations_1e14_per_cm2": {"Sn": 1.81, "Sr": 5.44}, "method": "Learned potentials made this structure. NEP89 quenched the two films, and PET-MAD relaxed them, and then, with every mass set to 25 u, melted the middle of the stack at 5000 K, held it at 3200 K for 4.5 ps, cooled it to 1400 K in 9 ps and then to 100 K, and relaxed it. r²SCAN at 500 eV (PAW, Γ point, dipole correction) then relaxed it for up to 12 steps, towards 0.12 eV/Å. Atoms tagged 0 stayed where the potentials put them, and those tagged 2 moved as one body. The undoped stacks' and crystalline oxides' values were calculated beforehand in the DFT code, with the same PAW files. A threshold shift is the vacuum step of a blank, which is the same stack with a layer of HfO₂, less this stack's.", "check_against_measurements": "This method missed its check: for six elements, differences between mean shifts were 0.32 V off, where 0.25 was allowed and predicting no change gives 0.44. That supports a large change's direction, and not its size. The other quantities are unchecked. No measured shift was compared for Sn. Measured with Sr alone, in other stacks: the most negative of five caps of unknown dose (Kirsch et al., Applied Physics Letters, 2008), whose shifts were 0.25 to 0.6 V in size (Sivasubramani et al., VLSI Symposium 2007).", "limits": "There is no silicon channel, gate metal or fixed charge, and the layer was put at the interface by hand. The potentials have no explicit long-range electrostatics. PET-MAD's energies favour large dipoles more than r²SCAN's do, so it probably exaggerates differences between layers. The slab's free faces can set its gap. The melt's height is fixed by an assumed volume for each oxide, which the added thickness mostly repeats.", "note": "This is one small glass. Its step scatters from glass to glass by 0.6 to 1.2 V, depending on the layer, so only the mean of many is a prediction. A state's shares are as the DFT code divides it among the atoms, and another division would give other shares.", "zero_of_the_shifts": "The blank only adds HfO₂ to HfO₂, which should shift nothing, yet its vacuum step lies 0.26 ± 0.05 V from that of the stack with no layer, for an unknown cause. So the zero of these shifts is unsure by about that much, and those from the blank were mostly more negative than the measured ones.", "threshold_shift_of_all_cells_V": {"mean": -0.89, "standard_error": 0.088, "cells": 121, "mean_from_the_stack_with_no_layer": -0.623}, "r2SCAN": {"vacuum_step_hafnia_less_silica_eV": -0.999, "slab_gap_eV": 2.909, "highest_filled_state_shares": {"O": 0.94, "Si": 0.04, "Hf": 0.0, "Sn": 0.0, "Sr": 0.02}, "lowest_empty_state_shares": {"O": 0.6, "Si": 0.06, "Hf": 0.03, "Sn": 0.28, "Sr": 0.02}, "threshold_shift_V": -0.545, "largest_force_left_eV_per_angstrom": 0.092, "dopants": {"Sn": {"effective_coordination_number": 4.47, "oxygen_bond_angstrom": 1.984, "share_of_its_oxygens_on_Si": 0.67, "share_of_its_oxygens_on_Hf": 0.33}, "Sr": {"effective_coordination_number": 4.97, "oxygen_bond_angstrom": 2.509, "share_of_its_oxygens_on_Si": 0.86, "share_of_its_oxygens_on_Hf": 0.18}}, "Si_O_Si_bridges": 39, "oxygens_on_one_Si": 18, "O_O_bonds": 0}, "structure_from_the_learned_potentials": {"cell_angstrom": [10.5, 10.5, 29.0], "elements": "O Si Si Si O O O Si O O O O O O O Si O O Si Si O O Si O O Si O O Si O Si O Si O Si O O O Si O O O O O Si Si O O O Si O O O O Si O O Si O O O O O Si O Si O Si Si Si O O O O O Hf O Hf O O Hf Hf Hf Hf Hf O O O Hf O O O O Hf O Hf O O O O O O O O O O O O O Hf O Hf Hf O Hf Hf O O O O Hf Hf O O O Hf O O Hf O Hf Hf Hf O O O Hf O O O O Hf O O Sn O O O Sr O Sr Sr O Sr Sn O O O Sr Sr O O", "tags": "111010100110101011000100100011101000011111101111011010101000010100111010111121111111212121222221221212221222122122211111211122211122221122122121111111111111111111", "positions_angstrom": [[3.371, 2.971, 17.899], [8.206, 4.37, 12.804], [2.609, 6.744, 10.39], [6.634, 8.382, 7.395], [5.12, 9.814, 14.416], [3.826, 2.789, 8.71], [7.524, 8.781, 14.111], [9.465, 2.589, 8.162], [0.504, 2.255, 7.699], [7.741, 3.352, 14.024], [10.19, 6.915, 11.076], [0.215, 10.23, 7.656], [6.341, 6.303, 10.807], [9.564, 5.928, 5.975], [3.012, 6.612, 14.589], [0.152, 10.073, 6.021], [3.728, 1.079, 11.367], [4.843, 4.042, 10.717], [8.408, 1.641, 5.726], [4.251, 2.934, 7.17], [5.741, 6.997, 7.397], [1.674, 7.793, 9.628], [5.97, 5.375, 7.318], [7.142, 5.053, 6.254], [7.244, 3.971, 11.443], [5.689, 0.572, 5.988], [8.088, 7.968, 6.851], [10.138, 7.206, 8.286], [10.488, 7.949, 9.735], [2.292, 3.162, 10.825], [6.294, 4.758, 10.37], [8.391, 1.663, 7.36], [3.44, 3.83, 9.905], [6.766, 9.087, 8.837], [2.854, 0.858, 6.033], [1.548, 0.157, 5.361], [4.211, 0.313, 5.318], [1.198, 1.316, 12.423], [0.654, 7.217, 12.461], [6.472, 1.387, 14.754], [2.814, 5.312, 9.558], [1.432, 0.888, 9.866], [9.864, 9.325, 10.045], [4.683, 4.481, 6.871], [1.531, 6.192, 15.084], [5.216, 6.965, 11.739], [7.766, 5.846, 13.31], [9.389, 2.453, 9.741], [3.076, 2.492, 6.108], [5.199, 0.607, 15.411], [1.977, 6.37, 11.831], [6.43, 4.784, 8.753], [9.709, 4.135, 12.475], [9.149, 4.119, 7.766], [8.035, 1.863, 14.751], [2.651, 0.53, 7.644], [4.058, 7.414, 10.666], [9.586, 7.378, 6.752], [9.504, 0.503, 5.327], [8.792, 3.213, 5.327], [6.974, 1.133, 5.137], [5.652, 8.37, 12.33], [6.045, 9.573, 6.482], [4.381, 5.791, 14.453], [5.433, 1.809, 7.024], [8.686, 4.574, 6.272], [0.766, 8.744, 12.82], [6.309, 9.525, 13.302], [2.188, 1.49, 11.208], [1.196, 0.878, 8.278], [6.61, 0.212, 12.267], [10.424, 8.464, 5.855], [4.959, 10.439, 19.809], [5.501, 6.52, 15.37], [1.448, 2.733, 20.053], [8.326, 6.686, 18.412], [10.088, 1.33, 22.048], [3.086, 4.181, 19.688], [4.849, 7.906, 20.212], [10.004, 8.025, 18.284], [4.761, 1.462, 18.524], [10.121, 4.218, 19.771], [10.011, 9.404, 19.666], [6.572, 9.178, 19.77], [6.588, 5.109, 23.436], [6.512, 5.466, 18.196], [4.839, 9.061, 23.801], [4.741, 2.726, 20.185], [4.839, 7.693, 22.33], [3.124, 5.573, 18.116], [3.083, 3.858, 21.85], [6.587, 6.576, 22.042], [10.091, 3.858, 21.853], [10.087, 5.107, 23.439], [3.085, 1.329, 22.045], [8.468, 1.674, 18.322], [4.834, 3.811, 23.801], [1.34, 9.057, 23.802], [8.057, 10.494, 19.446], [10.086, 6.577, 22.046], [1.238, 10.492, 19.932], [1.339, 3.81, 23.813], [1.336, 1.0, 23.863], [8.337, 1.004, 23.862], [10.09, 0.347, 18.086], [8.334, 6.255, 23.86], [6.594, 3.856, 21.853], [4.838, 1.002, 23.855], [4.82, 5.249, 20.025], [4.838, 2.443, 22.329], [6.595, 9.106, 21.847], [1.249, 1.458, 18.392], [1.337, 7.692, 22.328], [1.336, 6.254, 23.86], [8.338, 7.694, 22.328], [1.348, 6.804, 18.399], [6.558, 2.543, 18.334], [8.323, 5.249, 19.926], [1.379, 1.884, 16.311], [1.328, 8.006, 20.145], [10.087, 10.354, 23.433], [3.008, 9.407, 19.714], [10.103, 5.521, 18.17], [8.439, 6.406, 16.331], [3.089, 6.578, 22.046], [6.59, 10.357, 23.432], [10.09, 9.106, 21.846], [8.402, 2.717, 20.153], [6.579, 4.088, 19.718], [8.296, 7.979, 20.198], [1.337, 2.445, 22.337], [8.339, 2.447, 22.335], [3.086, 10.354, 23.432], [8.342, 3.812, 23.812], [3.142, 8.06, 18.262], [9.09, 0.994, 13.965], [3.086, 5.106, 23.437], [6.591, 1.328, 22.042], [4.23, 4.197, 14.775], [4.839, 6.254, 23.863], [8.341, 9.06, 23.803], [4.827, 6.683, 18.562], [3.087, 9.106, 21.845], [1.379, 5.299, 19.938], [2.885, 3.117, 15.898], [3.0, 0.425, 18.273], [0.43, 6.369, 13.871], [1.134, 7.018, 16.374], [5.157, 9.926, 10.215], [10.103, 2.917, 18.222], [9.736, 4.239, 16.076], [0.113, 4.455, 10.429], [3.905, 1.54, 15.047], [5.218, 2.409, 12.814], [7.36, 6.974, 14.862], [6.548, 7.987, 18.171], [8.441, 2.13, 16.295], [1.548, 4.578, 15.456], [0.812, 0.08, 14.417], [9.367, 0.611, 11.421], [4.807, 5.895, 12.869], [5.478, 0.388, 16.954]]}, "structure_after_r2SCAN": {"cell_angstrom": [10.5, 10.5, 29.0], "elements": "O Si Si Si O O O Si O O O O O O O Si O O Si Si O O Si O O Si O O Si O Si O Si O Si O O O Si O O O O O Si Si O O O Si O O O O Si O O Si O O O O O Si O Si O Si Si Si O O O O O Hf O Hf O O Hf Hf Hf Hf Hf O O O Hf O O O O Hf O Hf O O O O O O O O O O O O O Hf O Hf Hf O Hf Hf O O O O Hf Hf O O O Hf O O Hf O Hf Hf Hf O O O Hf O O O O Hf O O Sn O O O Sr O Sr Sr O Sr Sn O O O Sr Sr O O", "tags": "111010100110101011000100100011101000011111101111011010101000010100111010111121111111212121222221221212221222122122211111211122211122221122122121111111111111111111", "positions_angstrom": [[3.347, 3.184, 17.664], [8.193, 4.433, 12.687], [2.61, 6.817, 10.246], [6.634, 8.382, 7.395], [5.072, 9.916, 14.249], [3.826, 2.789, 8.71], [7.465, 8.88, 13.886], [9.465, 2.589, 8.162], [0.504, 2.255, 7.699], [7.709, 3.376, 13.848], [10.193, 6.994, 11.008], [0.215, 10.23, 7.656], [6.376, 6.406, 10.711], [9.564, 5.928, 5.975], [2.997, 6.762, 14.414], [0.152, 10.073, 6.021], [3.724, 1.221, 11.329], [4.78, 4.175, 10.685], [8.408, 1.641, 5.726], [4.251, 2.934, 7.17], [5.741, 6.997, 7.397], [1.662, 7.89, 9.535], [5.97, 5.375, 7.318], [7.142, 5.053, 6.254], [7.21, 4.033, 11.365], [5.689, 0.572, 5.988], [8.088, 7.968, 6.851], [10.138, 7.206, 8.286], [10.481, 8.024, 9.682], [2.225, 3.239, 10.746], [6.255, 4.848, 10.346], [8.391, 1.663, 7.36], [3.4, 3.892, 9.853], [6.766, 9.087, 8.837], [2.854, 0.858, 6.033], [1.548, 0.157, 5.361], [4.211, 0.313, 5.318], [1.201, 1.401, 12.411], [0.683, 7.303, 12.346], [6.498, 1.405, 14.628], [2.777, 5.36, 9.434], [1.44, 0.9, 9.862], [9.832, 9.39, 9.974], [4.683, 4.481, 6.871], [1.526, 6.347, 14.931], [5.211, 7.126, 11.546], [7.737, 5.894, 13.209], [9.386, 2.479, 9.737], [3.076, 2.492, 6.108], [5.201, 0.676, 15.285], [2.01, 6.466, 11.705], [6.43, 4.784, 8.753], [9.702, 4.222, 12.368], [9.149, 4.119, 7.766], [8.038, 1.92, 14.602], [2.651, 0.53, 7.644], [4.072, 7.478, 10.434], [9.586, 7.378, 6.752], [9.504, 0.503, 5.327], [8.792, 3.213, 5.327], [6.974, 1.133, 5.137], [5.579, 8.566, 12.096], [6.045, 9.573, 6.482], [4.352, 5.928, 14.262], [5.433, 1.809, 7.024], [8.686, 4.574, 6.272], [0.798, 8.825, 12.713], [6.256, 9.668, 13.116], [2.172, 1.579, 11.185], [1.196, 0.878, 8.278], [6.589, 0.375, 12.117], [10.424, 8.464, 5.855], [4.916, 10.671, 19.592], [5.459, 6.619, 15.226], [1.411, 2.96, 19.802], [8.293, 6.896, 18.172], [10.039, 1.565, 21.781], [3.051, 4.411, 19.435], [4.806, 8.132, 19.932], [9.964, 8.243, 18.029], [4.728, 1.668, 18.29], [10.09, 4.436, 19.511], [9.967, 9.616, 19.411], [6.518, 9.392, 19.499], [6.539, 5.344, 23.169], [6.476, 5.66, 17.932], [4.791, 9.296, 23.534], [4.699, 2.952, 19.925], [4.791, 7.928, 22.063], [3.083, 5.788, 17.853], [3.035, 4.094, 21.584], [6.539, 6.812, 21.775], [10.043, 4.093, 21.586], [10.039, 5.343, 23.172], [3.037, 1.564, 21.778], [8.43, 1.872, 18.113], [4.786, 4.047, 23.534], [1.292, 9.293, 23.535], [8.017, 10.701, 19.216], [10.038, 6.812, 21.779], [1.2, 10.711, 19.682], [1.291, 4.046, 23.546], [1.288, 1.236, 23.596], [8.289, 1.239, 23.595], [10.052, 0.549, 17.845], [8.286, 6.491, 23.593], [6.546, 4.092, 21.586], [4.79, 1.237, 23.588], [4.781, 5.48, 19.754], [4.79, 2.678, 22.062], [6.547, 9.341, 21.58], [1.201, 1.665, 18.164], [1.288, 7.928, 22.061], [1.288, 6.489, 23.593], [8.29, 7.93, 22.061], [1.309, 7.019, 18.163], [6.519, 2.742, 18.086], [8.285, 5.464, 19.666], [1.357, 2.041, 16.078], [1.283, 8.234, 19.882], [10.039, 10.59, 23.166], [2.98, 9.624, 19.453], [10.078, 5.731, 17.913], [8.437, 6.593, 16.105], [3.041, 6.813, 21.779], [6.542, 10.593, 23.165], [10.041, 9.342, 21.579], [8.358, 2.945, 19.9], [6.534, 4.305, 19.453], [8.244, 8.197, 19.931], [1.288, 2.68, 22.07], [8.291, 2.682, 22.068], [3.038, 10.589, 23.165], [8.294, 4.047, 23.545], [3.104, 8.285, 17.998], [9.103, 1.02, 13.876], [3.038, 5.342, 23.17], [6.543, 1.564, 21.776], [4.181, 4.326, 14.531], [4.791, 6.49, 23.596], [8.293, 9.296, 23.536], [4.791, 6.895, 18.282], [3.038, 9.341, 21.578], [1.344, 5.526, 19.692], [2.862, 3.26, 15.685], [2.968, 0.641, 18.027], [0.42, 6.429, 13.719], [1.116, 7.274, 16.143], [5.173, 10.172, 10.056], [10.071, 3.12, 17.981], [9.697, 4.411, 15.816], [0.062, 4.561, 10.299], [3.953, 1.681, 14.956], [5.24, 2.529, 12.742], [7.295, 7.102, 14.678], [6.52, 8.188, 17.901], [8.43, 2.299, 16.113], [1.548, 4.758, 15.372], [0.821, 0.117, 14.378], [9.392, 0.644, 11.402], [4.813, 6.087, 12.708], [5.494, 0.449, 16.828]]}, "run_times": ["melt and quench of 2 cells with the learned potential PET-MAD, 64 runs (162 atoms): 2,131 to 4,715 s each on 4 vCPUs (AMD EPYC, Intel Xeon).", "r²SCAN relaxation, 127 runs (162 atoms): 116 to 2,075 s each on 16 vCPUs (AMD EPYC, Intel Xeon).", "HSE06 single point, 3 runs (162 atoms): 518 to 958 s each on 16 vCPUs (AMD EPYC)."]}